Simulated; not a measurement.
{"formula": "HfTiAl2", "space_group": "P4/mmm", "property": "Bader charges", "method": {"name": "r²SCAN, with Bader's analysis of the density", "program": "our DFT code", "known_error": "In our tests on over 100 crystals, our DFT code's and VASP's mean charges of an element differed by 0.01 e in the median, and by about 0.3 e at most, in perchlorates, where our DFT code's match a calculation with all the electrons."}, "notes": ["A Bader charge is not an oxidation state: in a salt it's usually smaller, and in an alloy it also counts how the atoms share the space.", "Our own script averages the atoms' charges, and gives any maximum of the density on a bond between two like atoms of a non-metal or metalloid to those atoms.", "Electrons between the atoms, as in an electride, count as an atom's unless the density has a maximum there.", "The values leave out spin–orbit coupling."], "structure": {"cell": {"a": 2.914, "c": 8.174}, "sites": [["Hf", "1a", 0, 0, 0], ["Ti", "1b", 0, 0, 0.5], ["Al", "2h", 0.5, 0.5, 0.2608]], "relaxed_in": "r²SCAN", "starting_structure": "a calculated one from the Alexandria database"}, "values": {"mean_charges_e": {"Hf": 0.61, "Ti": 0.78, "Al": -0.69}, "mean_basin_volumes_Å3": {"Hf": 17.5, "Ti": 13.3, "Al": 19.3}}, "ground_state": {"method": "r²SCAN", "program": "our DFT code", "energy_above_hull_meV_per_atom": 69, "magnetic_order": "none"}, "run_times": {"this_property": ["Our DFT code, r²SCAN single point with Bader charges (4 atoms, 3,200 k-points): 28 s on 4 vCPUs (Intel Xeon)."]}}